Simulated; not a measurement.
{"formula": "K2Pb(SO4)2", "space_group": "R-3m", "property": "elastic stiffness", "method": {"name": "r²SCAN, from the stresses under strains of about 1% with the atoms relaxed, at 0 K", "program": "dft", "known_error": "In our tests of r²SCAN on semiconductors and insulators without moments, the bulk modulus was typically 6% from the measured one (167 crystals), and the shear modulus 4%, mostly too high (57)."}, "notes": ["The constants are the independent ones, in Voigt's notation, with x along a and y in the plane of a and b.", "The first three moduli are a polycrystal's, as Hill's means of Reuss's and Voigt's bounds, and they give the sound speeds and the Debye temperature. The hydrostatic bulk modulus is a single crystal's, in the limit of zero pressure. The minimum conductivity is Cahill's estimate of what vibrations alone would carry in the same solid fully disordered, at high temperature, and isn't the crystal's.", "An elastically stable crystal can still have unstable vibrations.", "The values leave out spin–orbit coupling.", "The remaining notes are on the crystal's structure and ground state.", "The gap in r²SCAN is typically 20 to 30% too narrow, by our tests.", "With spin–orbit coupling a gap in r²SCAN is usually too narrow, so it needn't be nearer the real one than the gap without."], "caution": "The crystal's structure or ground state is in some doubt; see the notes after the results.", "values": {"bulk_modulus_GPa": 47.8, "shear_modulus_GPa": 22.7, "young_modulus_GPa": 58.7, "poisson_ratio": 0.3, "elastically_stable": true, "elastic_constants_GPa": {"C11": 81.1, "C12": 39.7, "C13": 27.9, "C33": 78.4, "C44": 23.9, "C14": -5.4}, "density_g_per_cm3": 4.37, "hydrostatic_bulk_modulus_GPa": 47.7, "bulk_modulus_bounds_GPa": [47.7, 48.0], "shear_modulus_bounds_GPa": [22.0, 23.4], "universal_anisotropy_index": 0.32, "bulk_over_shear_modulus": 2.11, "young_moduli_along_x_y_z_GPa": [56.2, 56.2, 65.5], "linear_compressibilities_along_x_y_z_per_TPa": [6.38, 6.38, 8.21], "longitudinal_sound_speed_km_per_s": 4.23, "transverse_sound_speed_km_per_s": 2.28, "mean_sound_speed_km_per_s": 2.54, "debye_temperature_K": 314, "minimum_lattice_thermal_conductivity_W_per_m_K": 0.84}, "measured": ["Measured: density 4.33 g/cm³ (palmierite).", "Measured: density 4.352 g/cm³ (trigonal, calculated from lattice parameters, X-ray)."], "structure": {"cell": {"a": 5.495, "c": 20.831}, "sites": [["K", "6c", 0, 0, 0.2019], ["Pb", "3a", 0, 0, 0], ["S", "6c", 0, 0, 0.4022], ["O", "6c", 0, 0, 0.3315], ["O", "18h", 0.1471, 0.8529, 0.5734]], "relaxed_in": "r²SCAN", "starting_structure": "a measured one from the Crystallography Open Database"}, "ground_state": {"method": "r²SCAN", "program": "dft", "energy_above_hull_meV_per_atom": 0, "magnetic_order": "none"}, "notes_on_the_results": {"notes": ["The remaining notes are on the crystal's structure and ground state.", "Learned potentials relaxed some other structures of this formula and put them higher, and DFT didn't calculate them, so one may still be lower."]}, "run_times": {"this_property": ["r²SCAN relaxation in a fixed cell for the elastic constants, 4 runs (13 atoms, 108 k-points): from 11 s to 17 s (both of those: 5 steps) on 16 vCPUs, summing to 54 s.", "r²SCAN relaxation in a fixed cell for the elastic constants (13 atoms, 108 k-points, 1 step): 12 s on 4 vCPUs (AMD EPYC).", "Together these used 15 vCPU-minutes."]}}